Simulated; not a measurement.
{"formula": "ZrV(PO4)2", "space_group": "C2/m", "property": "magnetocrystalline anisotropy and orbital moments", "method": {"name": "r²SCAN with spin–orbit coupling, in the projected form, by second variation", "program": "dft", "known_error": "On insulators with first-row d³ or high-spin d⁵ ions in our tests, it missed the measured anisotropy by up to 0.35 meV per magnetic atom. On eight of those in the DFT code, second variation missed by up to 0.13 meV, which was half of that crystal's measured value, and gave the wrong sign for one with a tiny anisotropy. r²SCAN has no unique form for spins that can tilt. On 60 random magnets with small cells, in the DFT code but with older PAW data and coarser k-meshes, the spin–orbit part in its multicollinear form, which we trust less, differed from the projected form's by a median of 21%, and had the other sign for 6. In the projected form, second variation came within 10% of self-consistent runs for 56 of the 58 of those that had both."}, "notes": ["These values belong to the calculated collinear order, which may well not be the real one, and another order would have others.", "In the calculated order, spins are opposed in half of the V–V pairs at 4.88 Å and in all at 5.36 Å. The real crystal's pattern can be another.", "Spin–orbit coupling is added to the collinear state by second variation. In r²SCAN the spin moments within atomic spheres are V ±2.20 μB. This calculation leaves out the U, so its moments and gap differ from the ground state's. Without spin–orbit coupling, and on a rough k-mesh, the gap is about 1.1 eV.", "The anisotropy is for 0 K, and includes the dipolar energy. We haven't tested the orbital moments against measurements.", "The remaining notes are on the crystal's structure and ground state.", "In our tests on oxides, the gap in r²SCAN with a U missed measured ones by 0.5 eV on average, and was about as often too wide as too narrow.", "r²SCAN+U can choose the wrong magnetic order, or give one to a crystal that really has none."], "caution": "Some of these results are doubtful; see the notes after them.", "values": {"anisotropy_constant_MJ_per_m3": 0.015, "anisotropy_energy_meV_per_magnetic_atom": 0.014, "easy_axis": "[−0.22 1 −0.17]", "hard_axis": "[1 0.35 −0.62]", "direction_is_clear_of_the_known_error": false, "orbital_moments_μB": {"spins along [−0.22 1 −0.17]": {"V": -0.029}, "spins along [0.35 0.42 1]": {"V": -0.028}}}, "structure": {"cell": {"a": 8.161, "b": 5.363, "c": 6.537, "beta": 90.92}, "sites": [["Zr", "2a", 0, 0, 0], ["V", "2c", 0, 0, 0.5], ["P", "4i", 0.3502, 0, 0.7421], ["O", "4i", 0.2441, 0, 0.9347], ["O", "4i", 0.2528, 0, 0.5479], ["O", "8j", 0.0369, 0.2635, 0.2411]], "relaxed_in": "r²SCAN+U (U = 1 eV on V)", "starting_structure": "a calculated one from the Alexandria database"}, "ground_state": {"method": "r²SCAN+U", "program": "dft", "energy_above_hull_meV_per_atom": 44, "magnetic_order": "antiferromagnetic"}, "notes_on_the_results": {"notes": ["The easiest direction comes out as [−0.22 1 −0.17]. Spins along [0.35 0.42 1] cost 0.0135 meV per magnetic atom more, and along [1 0.35 −0.62], the hardest, 0.0409. The barrier between the first two is K = 0.0152 MJ/m³. K is less than semilocal functionals usually miss by in an insulator, so which direction is easier isn't settled. The order has less symmetry than the crystal, and this is for the domain whose spins are reversed by the shortest step along [110] and kept by that along [1 −1 0].", "In meV per magnetic atom, the energy along [0.35 0.42 1] less that along [−0.22 1 −0.17] is made of +0.0121 from spin–orbit coupling in second variation and +0.0014 from the dipolar fields between the atoms (without a sample's shape). Half the change in each element's spin–orbit energy is Zr −0.0034, V +0.0137, P +0.0006, O +0.0013. That splits what two elements cause together equally between them, and would add up to the first part if second order were exact.", "Orbital moments are means over a site's atoms, projected on orthogonalised (Löwdin) atomic orbitals, in second variation, and positive where parallel to the atom's spin.", "The dipolar part is summed over the spin density of the run without spin–orbit coupling. It leaves out each atom's field on itself, taking an atom to be all the points that lie nearest to it. With touching spheres as the atoms, it would be +0.0045 meV per magnetic atom, in place of +0.0014.", "In its projected form, r²SCAN sees the spin density only along the direction that is being tested, so a tilt of the spins away from that direction has no exchange field.", "The finest k-mesh has 360 points, with a smearing of 0.05 eV. The directions are compared by their free energies at that smearing. The PAW data and the cutoff, of 594 eV, are the defaults of the DFT code."]}, "run_times": {"this_property": ["r²SCAN single point (24 atoms, 45 k-points, spin-polarised): 34 s on 4 vCPUs (Intel Xeon).", "NumPy and SciPy, dipolar sum over the spin density: 14 s on 4 vCPUs (Intel Xeon).", "r²SCAN single point with force-theorem magnetic anisotropy, continued from the converged state (24 atoms, 45 k-points, 360-point k-mesh for the non-self-consistent bands, spin-polarised): 5.6 min on 4 vCPUs (Intel Xeon).", "Together these used 26 vCPU-minutes."]}}